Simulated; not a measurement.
{"formula": "Cs2BaPa2O7", "space_group": "I4/mmm", "property": "band gap", "method": {"name": "HSE06, without phonons or spin–orbit coupling, but for the values that name the coupling", "program": "dft", "known_error": "In our three tests on gaps that end in an empty f level, HSE06 without spin–orbit coupling lay 0 to 1.1 eV above the measured optical gap."}, "notes": ["The change that spin–orbit coupling makes to the gap is from HSE06 made self-consistent with it.", "Coordinates of k are in the reciprocal axes of the conventional cell.", "The remaining notes are on the crystal's structure and ground state.", "Few compounds of Pa have been made, so a missing competing phase is likelier than usual."], "values": {"band_gap_eV": 4.89, "gap_type": "direct", "valence_top_at": "zone-boundary point k = (0, 0, 1)", "conduction_bottom_at": "zone-boundary point k = (0, 0, 1)", "least_direct_gap_eV": 4.89, "band_gap_with_spin_orbit_eV": 4.47, "least_direct_gap_with_spin_orbit_eV": 4.47}, "structure": {"cell": {"a": 4.439, "c": 23.931}, "sites": [["Cs", "4e", 0, 0, 0.1938], ["Ba", "2a", 0, 0, 0], ["Pa", "4e", 0, 0, 0.4076], ["O", "2b", 0, 0, 0.5], ["O", "4e", 0, 0, 0.3234], ["O", "8g", 0, 0.5, 0.0823]], "relaxed_in": "r²SCAN", "starting_structure": "a calculated one from the Alexandria database"}, "ground_state": {"method": "r²SCAN", "program": "dft", "energy_above_hull_meV_per_atom": 0, "band_gap_eV": 3.4, "band_gap_with_spin_orbit_eV": 2.97, "magnetic_order": "none"}, "notes_on_the_results": {"notes": ["The conduction bands are as low at Γ, to within 0.01 eV."]}, "run_times": {"this_property": ["HSE06 single point with band energies, 2 runs (12 atoms, 25 k-points): 37 s (bands at 2 k-points) and 46 s (bands at 5 k-points) on 16 vCPUs (AMD EPYC).", "HSE06+SOC single point with band energies (12 atoms, 25 k-points, bands at 2 k-points): 2.9 min on 16 vCPUs (AMD EPYC).", "Together these used 68 vCPU-minutes."]}}